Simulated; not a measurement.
{"formula": "MnSc3Se6", "space_group": "R-3", "property": "refractive index and optical absorption", "method": {"name": "r²SCAN by independent particles, moved to HSE06's gap, without excitons, local fields, phonons or spin–orbit coupling", "program": "dft", "known_error": "We have no test on magnets, and in our tests on 54 other crystals with direct gaps over 1.2 eV, it missed the refractive index measured below the gap by 3% on average."}, "notes": ["HSE06 can hold up moments and open a false gap in a compound that is really a metal, as many with one d electron or a mixed valence are.", "The onsets share the error of HSE06's gap. In our tests on 44 magnetic insulators of 3d metals, HSE06 missed the measured gap, mostly an edge of absorption, by 0.7 eV on average, and was usually too wide.", "Coordinates of k are in the reciprocal axes of the conventional cell.", "The remaining notes are on the crystal's structure and ground state.", "r²SCAN can choose the wrong magnetic order, or give one to a crystal that really has none."], "caution": "Some of these results are doubtful; see the notes after them.", "values": {"refractive_index_at_long_wavelengths": 3.61, "electronic_permittivity": 13.0, "refractive_index_at_589_nm": 3.05, "refractive_index_at_589_nm_by_polarisation": {"across c": 2.97, "along c": 3.21}, "birefringence_at_long_wavelengths": 0.076, "birefringence_at_589_nm": 0.244, "abbe_number": null, "onset_of_direct_absorption_at_1_per_μm_eV": 0.54, "onset_above_band_gap_eV": 0.04, "onset_of_direct_absorption_at_10_per_μm_eV": 0.77, "direct_absorption_at_589_nm_per_μm": 11, "efficiency_of_an_ideal_solar_cell_0.5_μm_thick_by_direct_absorption_percent": 14.3}, "structure": {"cell": {"a": 11.079, "c": 13.514}, "sites": [["Mn", "3a", 0, 0, 0], ["Mn", "3b", 0, 0, 0.5], ["Sc", "18f", 0.0579, 0.274, 0.206], ["Se", "18f", 0.0118, 0.2105, 0.3965], ["Se", "18f", 0.0352, 0.1893, 0.8804]], "relaxed_in": "r²SCAN", "starting_structure": "a calculated one from the Alexandria database"}, "ground_state": {"method": "r²SCAN", "program": "dft", "energy_above_hull_meV_per_atom": 109, "magnetic_order": "ferromagnetic"}, "notes_on_the_results": {"notes": ["Every transition is moved up by 0.29 eV, which makes the least direct gap 0.53 eV, as in HSE06. The band gap in HSE06 is 0.50 eV, and without phonons nothing is absorbed between the two.", "The transition across r²SCAN's least direct gap, at a point near k = (0.52, −0.25, 0.09), is weak: its Kane energy 2|p|²/m is 0.02 eV, as a mean over polarisations (0.03 across c and 0.01 along c). The first transition at that point whose mean Kane energy is 1 eV or more lies 1.96 eV higher.", "Up to 8 eV, the mean ε₂, smoothed by 0.1 eV, has peaks of 9.2 at 0.8 eV and 9.7 at 3.3 eV.", "Light of 589 nm lies above the direct gap, so the index there is the real part of a complex one, which we haven't tested and which can change fast with the wavelength. The mean index rises by 0.5354 from 656 to 486 nm, for an Abbe number of 3.8, which doesn't count, since the crystal absorbs at or near those wavelengths.", "Sunlight (AM1.5G) offers 66.7 mA/cm² above the band gap of 0.50 eV, of which a film 500 nm thick on a mirror, with no reflection at its front, absorbs 64.7. With only the radiative loss of a perfect absorber with that gap, a film's efficiency would be 14.3%. That is as uncertain as the absorption near the edge.", "The shift exceeds the gap that it corrects, so the strength of the absorption near the edge is uncertain. Where that absorption is strong, the index is uncertain too, even at long wavelengths. In a magnet one shift for all transitions is crude, and those within an ion's own shell, which colour many such crystals, are missing.", "The remaining notes are on the crystal's structure and ground state.", "Calculated moments can open a gap as narrow as this crystal's in one that is really a metal, as r²SCAN's do in TaSe₂, though a real gap may also be wider."]}, "run_times": {"this_property": ["HSE06 single point with band energies, 3 runs (20 atoms, 3×3×3 k-mesh, spin-polarised): from 92 s (bands at 3 k-points) to 2.5 min (bands at 5 k-points) on 32 vCPUs (Intel Xeon), summing to 6.0 min.", "PBEsol+U single point, 6 runs (20 atoms, 2×2×2 k-mesh, spin-polarised): 12 to 29 s each on 4 vCPUs (Intel Xeon), summing to 2.4 min.", "PBEsol+U search for the lowest filling of the orbitals (20 atoms, 2×2×2 k-mesh, spin-polarised, light settings): 27 s on 4 vCPUs (Intel Xeon).", "r²SCAN single point with independent-particle optics (20 atoms, 128 k-points, 276 bands, k·p interpolation between the k-points, spin-polarised): 51 s on 16 vCPUs (AMD EPYC).", "r²SCAN single point with independent-particle optics (20 atoms, 128 k-points, 1 k-point for the optics, 65 empty bands, spin-polarised): 91 s on 16 vCPUs (Intel Xeon).", "Together these used 4.0 vCPU-hours."]}}